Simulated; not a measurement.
{"formula": "Cu6Zn3Sn3Se4S8", "space_group": "Cm", "property": "point defect", "of": {"defect": "Er on Cu's site", "site": ["Cu", "4b", 0.3354, 0.2361, 0.6698]}, "method": {"name": "HSE06 supercell at one k-point, with the atoms held where r²SCAN left them after a search in PBEsol, and corrected for its size, with the 4f electrons of Er held in the core, as many as Er³⁺ has", "program": "VASP 6.6.1, with our DFT code for the band gap and the permittivities, and pydefect 0.10.1 for the correction", "known_error": "This sort of defect wasn't checked systematically, but donors' levels deeper than 0.1 eV were 0.3 eV from measured ones on average, and anion vacancies' 0.5 eV; any level at which the 4f shell of Er gains or loses an electron is missing, and so is any charge that needs one."}, "notes": ["Charges from +2 to 0 were calculated, in a supercell of 96 atoms whose images lie 11.0 Å apart. There, at one mean-value k-point, away from Γ, VASP relaxed 13 defect structures with PBEsol, and then, with r²SCAN, the best at each charge that the defect held. A relaxation stops, often at its first step in the second functional, once it is predicted to gain under 4 meV more in the first or 8 meV in the second, and that gain is counted. One that runs out of steps may have up to 50 meV left. The size correction (after Kumagai and Oba) uses a static permittivity of 10.9 to 12.0 by axis, from our DFT code's perturbation theory with r²SCAN. That functional gives this crystal a direct gap of only 0.19 eV, so the permittivity is a rough one, from a coarse k-mesh that avoids the points of high symmetry. Of three sites it is on the one that is lowest at a charge of +2, by 0.03 and 0.13 eV in PBEsol. Its other charges were started only there, and on another site its levels may differ.", "Only the nearest neighbours are listed, so longer bonds may be left out.", "The remaining notes are on the crystal's structure and ground state.", "r²SCAN puts Cu's and Ag's filled d levels too high, so such a compound's gap is typically 0.6 to 1.1 eV too narrow, and can close."], "caution": "Some of these results are doubtful; see the notes after them.", "values": {"host_band_gap_eV": 0.93}, "structure": {"cell": {"a": 7.799, "b": 7.742, "c": 17.033, "beta": 103.3}, "sites": [["Cu", "4b", 0, 0.2345, 0], ["Cu", "4b", 0.1628, 0.2498, 0.3289], ["Cu", "4b", 0.3354, 0.2361, 0.6698], ["Zn", "2a", 0.1785, 0, 0.8422], ["Zn", "2a", 0.507, 0, 0.5133], ["Zn", "2a", 0.8412, 0, 0.1723], ["Sn", "2a", 0.0023, 0, 0.5086], ["Sn", "2a", 0.3323, 0, 0.1702], ["Sn", "2a", 0.6662, 0, 0.8401], ["Se", "2a", 0.2189, 0, 0.4168], ["Se", "2a", 0.5495, 0, 0.0791], ["Se", "2a", 0.695, 0, 0.4161], ["Se", "2a", 0.8852, 0, 0.7499], ["S", "2a", 0.0335, 0, 0.084], ["S", "2a", 0.3686, 0, 0.7529], ["S", "4b", 0.0493, 0.2551, 0.5973], ["S", "4b", 0.2141, 0.2437, 0.9275], ["S", "4b", 0.3772, 0.2565, 0.2578]], "relaxed_in": "r²SCAN", "starting_structure": "a calculated one from the Materials Project"}, "ground_state": {"method": "r²SCAN", "program": "our DFT code", "energy_above_hull_meV_per_atom": 18, "magnetic_order": "none"}, "notes_on_the_results": {"notes": ["VASP then ran HSE06 on two of the defect's structures and on the perfect cell, with the atoms held. Those are the states that were stable in r²SCAN or might become so, and the hybrid hasn't tested any other charge. The valence-band top is the perfect cell's highest level, moved by r²SCAN's step from its k-point to the true top, and the gap of 0.9 eV is HSE06's by our DFT code. These values leave out spin–orbit coupling, which hardly changes the ground state's gap.", "As the Fermi level rises through the gap, the defect's charge seems to go from +2 to 0. (+2/0) isn't settled: at a charge of +1, the search for a trapped electron found only one that has at most a quarter of its orbital on any one atom, and whose depth this method can't give. Whatever that state's energy, the charges +2 and 0 cross 0.87 eV above the valence-band top and 0.06 eV below the conduction-band bottom. The charge of 0 may not be stable at all, since the state at a charge of +1 may lie lower. No negative state was found to be stable in the gap.", "Counting from the valence-band top, the study from r²SCAN's energies, in the same gap, has (+2/0) unsettled at 0.84 eV.", "At a charge of +2, it has 3 S at 2.57 Å and 1 Se at 2.70 Å, where Cu had 3 S at 2.29 Å and 1 Se at 2.44 Å. At a charge of 0, it has 3 S at 2.47 to 2.61 Å and 1 Se at 2.83 Å, where Cu had 3 S at 2.29 Å and 1 Se at 2.44 Å, and lies 0.4 Å off the site, and one S atom has moved 0.7 Å off its site.", "The 4f electrons of Er are held in the core, so any band edge, level or trapping that they would bring is left out. No run was made at a negative charge, since the search stops where PBEsol shows no level of the defect's own for more electrons, so such a state isn't ruled out.", "The remaining notes are on the crystal's structure and ground state.", "The ground state's band edges weren't searched for again with spin–orbit coupling, so its gap with that may be too wide."]}, "run_times": {"this_property": ["Our DFT code, r²SCAN single point (24 atoms, 24 k-points): 33 s on 4 vCPUs (AMD EPYC).", "Our DFT code, HSE06 single point with band energies, 2 runs (24 atoms, 48 k-points): 6.8 min (bands at 1 k-point) and 8.6 min (bands at 5 k-points) on 32 vCPUs (AMD EPYC).", "Our DFT code, HSE06 single point (24 atoms, 48 k-points): 6.0 min on 32 vCPUs (AMD EPYC).", "Our DFT code, r²SCAN single point with band energies (24 atoms, 48 k-points, bands at 4 k-points): 16 s on 16 vCPUs (AMD EPYC).", "Our DFT code, r²SCAN DFPT permittivity and Born charges with their ground state (24 atoms, 18 k-points): 13 min on 16 vCPUs (AMD EPYC).", "Our DFT code, r²SCAN DFPT Γ-point phonons with their ground state (24 atoms, 18 k-points): 2.9 h on 16 vCPUs (AMD EPYC).", "pydefect, finite-size charge corrections, 18 runs: 2 to 6 s each on 4 vCPUs, summing to 57 s.", "Its runs, timed or not, include those on the perfect crystal, and the semilocal search for the defect's structures."]}}